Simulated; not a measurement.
{"formula": "Ti2ZnC", "space_group": "P6_3/mmc", "property": "electron–phonon coupling and superconductivity", "method": {"name": "Harmonic phonons and their coupling to the electrons by linear response in r²SCAN, without spin–orbit coupling, and then the isotropic Eliashberg equations, with an assumed μ* of 0.13, the conventional value (arXiv:cond-mat/9604124), which we take at the phonons' root mean square energy", "program": "dft", "known_error": "In our tests on 39 superconductors it gave 0.3 to 5.5 times the measured transition temperature, and typically 1.3 times, on 20 its λ was typically 1.5 times the value inferred from experiment, and a few metals that hardly superconduct, or don't, got transitions of up to 12 K."}, "notes": ["The mesh of phonons stands for a supercell 12 Å wide. The electrons' smearing of 0.4 eV, with which the phonons were calculated, can hide a weak charge-density wave. For the sums over the Fermi surface, the phonons and their coupling were interpolated onto a much denser mesh.", "Our own script gets the gap at 0 K, which is Δ and not 2Δ, from the isotropic transition by Mitrović's fit, the coherence length from that gap, and the penetration depth from λ and the plasma energy, as means over directions for a crystal without defects."], "caution": "Some of these results are doubtful; see the notes after them.", "values": {"electron_phonon_coupling_lambda": 0.43, "lambda_by_the_element_that_moves": {"Ti": 0.16, "Zn": 0.23, "C": 0.04}, "three_lowest_branches_share_of_lambda_percent": 46, "most_strongly_coupled_share_of_the_zone_that_gives_half_of_lambda_percent": 40, "superconducting_temperature_K": 0.42, "superconducting_temperature_at_other_mu_star_K": {"0.10": 0.87, "0.16": 0.18}, "superconducting_temperature_anisotropic_K": 1.3, "superconducting_temperature_by_mcmillans_formula_K": 0.58, "superconducting_temperature_by_allen_and_dynes_formula_K": 0.59, "superconducting_gap_meV": 0.065, "gap_spread_percent": 180, "london_penetration_depth_nm": 56, "coherence_length_nm": 990, "sommerfeld_coefficient_with_phonon_enhancement_mJ_per_K2_per_mol_of_formula_units": 6.7, "states_of_both_spins_at_fermi_level_per_eV_per_atom": 0.49, "plasma_energy_eV": 4.2, "root_mean_square_fermi_speed_1e6_m_per_s": 0.44, "coupling_weighted_logarithmic_mean_phonon_energy_meV": 16, "coupling_weighted_root_mean_square_phonon_energy_meV": 31, "lambda_times_mean_square_phonon_energy_meV2": 420, "phonon_energy_below_which_half_of_lambda_lies_meV": 12, "highest_phonon_energy_meV": 84}, "structure": {"cell": {"a": 3.042, "c": 13.663}, "sites": [["Ti", "4f", "1/3", "2/3", 0.5846], ["Zn", "2c", "1/3", "2/3", 0.25], ["C", "2a", 0, 0, 0]], "relaxed_in": "r²SCAN", "starting_structure": "a calculated one from the Open Quantum Materials Database"}, "ground_state": {"method": "r²SCAN", "program": "dft", "energy_above_hull_meV_per_atom": 62, "magnetic_order": "none"}, "notes_on_the_results": {"notes": ["The anisotropic transition temperature is from equations that let the gap vary over the Fermi surface, and follow the density of states away from the Fermi level. At a quarter of that temperature, the middle 90% of the states at the Fermi level have gaps of 0.03 to 0.24 meV, a spread of 184% of their mean.", "With an eighth of the points on the mesh for the Fermi surface, λ comes out within 1%, and the transition within 0.1 K. The full mesh's density of states is within 3% of the converged one. The phonons' own mesh wasn't refined. At q = (0, 0, 0.5) and q = (0.5, 0, 0.5) in the reciprocal axes of the cell that is given, where a distortion would double the primitive cell, the phonons are merely interpolated, so an instability there could be missed.", "The remaining notes are on the crystal's structure and ground state.", "Another structure of this formula, one from Alexandria in space group R-3m, lies 28 meV per atom below the crystal."]}, "run_times": {"this_property": ["r²SCAN single point (8 atoms, 128 k-points): 10 s on 4 vCPUs (Intel Xeon Platinum 8259CL).", "r²SCAN single point (8 atoms, 1,024 k-points): 6 s on 16 vCPUs (AMD EPYC).", "r²SCAN relaxation (8 atoms, 432 k-points, 2 steps): 3 s on one H100 GPU.", "r²SCAN DFPT electron–phonon coupling with its ground state, Boltzmann resistivity and Eliashberg equations (8 atoms, 432 k-points, 16-point q-mesh, 8,192-point fine k- and q-mesh): 21 min on 60 vCPUs (Intel Xeon).", "Together these used 21 vCPU-hours and 3 s of an H100."]}}